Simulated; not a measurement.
{"formula": "ZrTl", "space_group": "P4/mmm", "property": "relaxed structure and formation energy", "method": {"name": "r²SCAN", "program": "our DFT code", "known_error": "On alloys and other crystals with few anions or none in our tests, it missed measured formation enthalpies by 0.05 eV per atom and volumes by 1.5% on average. Its competing phases and elements may have used any of our builds. Put on one zero, their energies agreed within 0.13 meV per atom in nine of ten, but about one magnetic run in fifty ended in another state."}, "notes": ["A learned potential took the relaxation's first steps, and DFT finished it. No distortion of lower symmetry was looked for, except any that an order of spins or orbitals brings, so the crystal may be unstable against one.", "The values with spin–orbit coupling rest on a further run, with no atom moved. All the others leave it out. In our tests on six compounds, our DFT code and VASP differed by 0.01 eV per atom on average in the coupling's effect on the formation energy.", "The hull is built from a list of measured and predicted phases of these elements, in the same method. Most of those were relaxed by a learned potential and then loosely by DFT, which in a few left the potential's cell as it was.", "In our tests the cohesive energies of 22 transition metals missed by 0.4 eV per atom on average, and a compound carries its elements' errors in proportion.", "Without spin–orbit coupling, which lowers free atoms of Tl, Pb, Bi and Po, the cohesive energy is too high.", "The states at the Fermi level are averaged over about 0.1 eV.", "The formation energy is relative to ω-Zr (lower in r²SCAN than its usual form) and hcp Tl."], "caution": "Some of these results are doubtful; see the notes after them.", "values": {"formation_energy_eV_per_atom": -0.164, "energy_above_hull_meV_per_atom": 0, "cohesive_energy_eV_per_atom": 4.05, "band_gap_eV": 0.0, "states_at_fermi_level_per_eV_per_atom": 0.58, "unenhanced_sommerfeld_coefficient_mJ_per_K2_per_mol_of_atoms": 1.36, "density_g_per_cm3": 10.9, "volume_Å3_per_atom": 22.52, "magnetic_order": "none", "formation_energy_with_spin_orbit_eV_per_atom": -0.215, "band_gap_with_spin_orbit_eV": 0.0, "states_at_fermi_level_with_spin_orbit_per_eV_per_atom": 0.59, "dimensions_of_bonding": 3, "is_polar": false, "nearest_neighbours_Å": {"Zr–Tl": 3.15}, "neighbours": {"Zr": "8 Tl at 3.15 Å and 4 Zr at 3.21 Å [cuboctahedron]", "Tl": "8 Zr at 3.15 Å and 4 Tl at 3.21 Å [cuboctahedron]"}, "lowest_mixture_of_other_formulas": [{"formula": "Zr5Tl3", "space_group": "I4/mcm", "share_of_atoms": 0.8, "formation_energy_eV_per_atom": -0.194, "structure_is_by_analogy": true}, {"formula": "Tl", "share_of_atoms": 0.2}], "energy_above_that_mixture_meV_per_atom": -8}, "structure": {"cell": {"a": 3.208, "c": 4.377}, "sites": [["Zr", "1a", 0, 0, 0], ["Tl", "1d", 0.5, 0.5, 0.5]], "relaxed_in": "r²SCAN", "before_relaxation": {"source": "a calculated one, made by putting other elements into a structure from the Materials Project or the Crystallography Open Database and relaxing it with the learned potential PET-OMat", "space_group": "P4/mmm", "cell": {"a": 3.245, "c": 4.343}, "sites": [["Zr", "1a", 0, 0, 0], ["Tl", "1d", 0.5, 0.5, 0.5]]}}, "notes_on_the_results": {"notes": ["Learned potentials relaxed some other structures of this formula and put them higher, and DFT didn't calculate them, so one may still be lower.", "No lower state came from starting with parallel or opposed spins."]}, "run_times": {"relaxation_and_ground_state": ["The learned potential PET-MAD, first guess at the structure, which DFT may not use (2 atoms): 9 s on 4 vCPUs (AMD EPYC).", "Our DFT code, r²SCAN single point, 11 runs: from 3 s (2 atoms, 1,176 k-points, light settings) to 7 s (4 atoms, 600 k-points, spin-polarised, light settings) on 4 vCPUs, summing to 54 s.", "Our DFT code, r²SCAN relaxation, 2 runs (2 atoms): 6 s (1,936 k-points, 6 steps) and 16 s (4,500 k-points, 5 steps) on 4 vCPUs.", "Our DFT code, r²SCAN single point with band energies (2 atoms, 972 k-points, bands at 409 k-points): 3 s on 4 vCPUs (AMD EPYC).", "Our DFT code, r²SCAN single point with density of states (2 atoms, 2,916 k-points): 11 s on 4 vCPUs (Intel Xeon).", "Our DFT code, r²SCAN+SOC single point with density of states (2 atoms, 2,916 k-points): 7 s on 16 vCPUs (Intel Xeon).", "Together these used 8.5 vCPU-minutes."]}}